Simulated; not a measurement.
{"formula": "Cu2Au4Zn3", "space_group": "C2/m", "property": "Mössbauer parameters", "of": {"nucleus": "197Au"}, "method": {"name": "r²SCAN", "program": "dft", "known_error": "Those of linear gold(I) were 11 to 38% too small, and those of square-planar gold(III) up to 1.9 mm/s off, most of all where the measured one is near zero."}, "notes": ["Spin–orbit coupling is left out, which can move the gradients at and beside Au. In our tests it moved some heavy elements' by next to nothing, and Bi's in Bi₂Se₃ by over half."], "caution": "Some of these results are doubtful; see the notes after them.", "structure": {"cell": {"a": 8.719, "b": 3.899, "c": 8.297, "beta": 107.35}, "sites": [["Cu", "4i", 0.3207, 0, 0.7729], ["Au", "4i", 0.0227, 0, 0.335], ["Au", "4i", 0.3372, 0, 0.1123], ["Zn", "2a", 0, 0, 0], ["Zn", "4i", 0.3382, 0, 0.4424]], "relaxed_in": "r²SCAN", "starting_structure": "a calculated one from the Alexandria database"}, "values": {"sites": {"Au1": {"isomer_shift_mm_per_s": null, "quadrupole_splitting_mm_per_s": -0.13, "Vzz_1e21_V_per_m2": -1.22, "asymmetry": 0.4, "Vzz_axis": "at 25° to its shortest bond (to Zn)"}, "Au2": {"isomer_shift_mm_per_s": null, "quadrupole_splitting_mm_per_s": 0.91, "Vzz_1e21_V_per_m2": 8.57, "asymmetry": 0.11, "Vzz_axis": "at 46° to its shortest bond (to Cu)"}}}, "ground_state": {"method": "r²SCAN", "program": "dft", "energy_above_hull_meV_per_atom": 15, "magnetic_order": "none"}, "notes_on_the_results": {"notes": ["The parameters are for atoms at rest. Velocities are for the γ ray of 77.3 keV. The splitting has the sign of eQVzz, for the ground level's tabulated quadrupole moment Q of +547 mb (Stone, IAEA, INDC(NDS)-0833, 2021). A site's number counts its element's sites in the structure's order.", "At Au1 the isomer shift comes out as +1.97 mm/s.", "At Au1, a coarser mesh of k-points changes the quadrupole splitting by 0.03 mm/s.", "At Au2 the isomer shift comes out as +1.47 mm/s.", "By Löwdin's projections in the DFT code, Au1's d orbitals hold 9.76 electrons, and dxy + dx²−y² − (dxz + dyz)/2 − dz² is +0.01, with z along the axis of Vzz; Au2's d orbitals hold 9.76 electrons, and dxy + dx²−y² − (dxz + dyz)/2 − dz² is −0.02, with z along the axis of Vzz. These counts move charge from anions to cations, so they compare only between sites with like neighbours, and to about 0.03 electron. A positive imbalance makes Vzz more positive, but uneven p orbitals, which aren't counted, often outweigh it.", "The isomer shift is against a source in Pt, from the density at the nucleus by a straight line that is fitted to the measured shifts of 12 sites. It misses those by nearly a fifth of their range, so the shift isn't given as a value."]}, "run_times": {"this_property": ["r²SCAN single point with electric field gradients (9 atoms, 3,072 k-points): 2.0 min on 16 vCPUs (Intel Xeon).", "r²SCAN single point with electric field gradients on a coarser k-mesh as a check (9 atoms, 1,512 k-points): 2.1 min on 4 vCPUs (Intel Xeon).", "r²SCAN single point (9 atoms, 675 k-points): 15 s on 16 vCPUs (AMD EPYC).", "Together these used 45 vCPU-minutes."]}}